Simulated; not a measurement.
{"material": "amorphous Al₇₈Sr₂₂ oxide", "family": "silicate glasses and oxynitrides", "design": {"base": "Al", "second": "Sr", "second_percent": 22, "third": null, "third_percent": 0, "fourth": null, "fourth_percent": 0, "nitrogen": 0}, "nominal_atomic_percent": {"Al": 32.64, "O": 58.16, "Sr": 9.21}, "method": "One cell of this glass, which learned potentials quenched from the melt and DFT then relaxed. One cell's values scatter about the glass's. Springs kept the hot anions from pairing. So fast a quench leaves more disorder than a real glass has, and the composition may really crystallise or unmix. VASP then calculated the cells in r²SCAN+rVV10 at one k-point, without spin. A cell counts as relaxed if no force is over 0.15 eV/Å. A learned potential proposes how the ions follow a strain or a field, and directions in which it slides are pinned. That can leave one cell's modulus a fifth too high. The moduli are Voigt's averages, an upper bound. Neighbours are counted within 1.32 times the cation's usual distance to its three nearest anions, and their means are over the cations. The mean bond length averages each kind of bond's median. The formation energy is from the elements' crystals and molecules, whose runs had their own cutoff and k-meshes, with no correction. The electrons' responses are plain r²SCAN's. The spectrum is of independent electrons on a finer mesh, with the empty bands raised by HSE06's shift. Tauc's line is fitted where α is 30,000 to 200,000 per cm, and no gap is given where it ends well below the cells' lowest transitions. The index is at 633 nm, from ε∞ in a finite field, with that spectrum's dispersion.", "check_against_measurements": {"summary": "Against measurements on dense films and bulk glasses of oxides and oxynitrides, this method's mean error, and its root-mean-square error in a change, were: density 1% low and 5% (45 cases); Young's modulus 18% low and 21% (29 cases); index 1% high and 3% (34 cases); dielectric constant κ 3% low and 37% (76 cases); Tauc gap 13% low and 23% (31 cases, and 1 with no value). Over amorphous materials of all sorts, they were 1% high and 2% for 50 bond lengths, and 1% high and 13% for 53 coordination numbers. No formation energy or thermal conductivity was compared.", "properties": {"density": {"bar": "met", "least_change_taken_as_resolved": "12%"}, "Young's modulus": {"bar": "missed, with an error in a change of 21% (23% among films), against a bar of 11% and 64% for predicting no change", "least_change_taken_as_resolved": "26%"}, "refractive index": {"bar": "missed, with an error in a change of 4.1% among films, against a bar of 3.5% and 19% for predicting no change", "least_change_taken_as_resolved": "7%"}, "dielectric constant κ": {"bar": "missed, with an error in a change of 37% (45% among films), against a bar of 15% and 90% for predicting no change", "least_change_taken_as_resolved": "57%"}, "Tauc gap": {"bar": "missed, with an error in a change of 23%, against a bar of 9% and 39% for predicting no change", "least_change_taken_as_resolved": "26%"}, "mean bond length": {"bar": "missed, with an error in a change of 2.7% among films, against a bar of 2% and 22% for predicting no change", "least_change_taken_as_resolved": "4%"}, "mean coordination number": {"bar": "missed, with an error in a change of 13% (15% among films), against a bar of 10% and 69% for predicting no change", "least_change_taken_as_resolved": "17%"}}}, "atoms_in_the_cell": {"Al": 32, "O": 57, "Sr": 9}, "density_g_per_cm3": 3.365, "youngs_modulus_gpa": 93.892, "mean_coordination": 4.78, "mean_bond_length_angstrom": 2.057, "formation_energy_ev_per_atom": -3.241, "static_dielectric_constant": 8.141, "refractive_index": 1.67, "tauc_gap_ev": 5.227, "bulk_modulus_gpa": 78.717, "shear_modulus_gpa": 36.079, "electronic_dielectric_constant": 2.74, "hse06_gap_between_levels_at_gamma_ev": 5.052, "failures": [], "structure_from_the_learned_potential": {"cubic_cell_side_angstrom": 10.822, "positions_angstrom": {"Al": [[7.783, 8.36, 1.997], [2.011, 0.456, 2.697], [10.062, 10.03, 3.179], [7.975, 8.268, 9.664], [9.123, 5.827, 8.122], [4.167, 1.172, 10.307], [6.906, 0.336, 9.595], [3.386, 6.656, 2.278], [2.209, 2.914, 0.994], [7.262, 4.288, 6.215], [5.633, 8.331, 3.512], [3.902, 7.813, 6.533], [2.602, 4.666, 6.1], [4.905, 9.108, 8.958], [7.594, 5.612, 3.722], [2.791, 2.447, 8.287], [10.6, 5.91, 5.293], [5.685, 3.681, 8.763], [2.179, 7.5, 4.633], [10.287, 1.421, 0.966], [9.372, 4.138, 1.946], [3.073, 9.378, 0.695], [5.453, 0.118, 1.823], [1.094, 3.386, 3.657], [6.067, 6.57, 7.89], [8.333, 3.178, 10.005], [5.679, 0.376, 4.772], [2.979, 1.891, 5.387], [7.778, 1.843, 7.068], [9.662, 0.083, 8.769], [1.184, 10.817, 9.778], [0.112, 4.918, 10.386]], "O": [[9.492, 4.401, 9.258], [8.308, 10.007, 9.548], [2.257, 3.825, 2.474], [2.046, 1.666, 6.867], [6.934, 7.152, 3.069], [1.0, 4.452, 5.138], [7.862, 1.737, 9.047], [2.362, 4.102, 7.776], [6.206, 9.303, 2.003], [4.448, 2.442, 8.986], [2.775, 8.839, 5.675], [5.085, 5.328, 8.622], [9.217, 2.832, 0.665], [10.264, 3.219, 3.125], [1.736, 1.676, 4.089], [4.121, 7.552, 3.613], [3.806, 2.221, 0.862], [4.087, 10.046, 10.242], [0.797, 6.398, 9.819], [3.627, 8.102, 8.277], [1.432, 9.694, 0.23], [1.192, 1.483, 1.437], [9.352, 8.575, 2.603], [1.013, 9.952, 3.198], [7.524, 5.633, 7.391], [1.825, 6.69, 3.097], [3.567, 3.516, 5.232], [4.05, 0.648, 5.103], [9.306, 0.824, 7.256], [6.448, 3.146, 7.298], [9.448, 0.44, 2.079], [8.043, 7.681, 0.438], [6.272, 7.823, 9.218], [6.068, 9.503, 4.667], [1.444, 3.765, 10.489], [9.124, 5.773, 4.456], [9.043, 7.519, 8.533], [4.365, 5.419, 1.544], [6.78, 3.891, 10.123], [5.927, 10.407, 8.377], [5.927, 0.754, 0.184], [2.445, 1.174, 9.51], [8.629, 3.165, 6.133], [5.986, 1.134, 3.148], [0.367, 10.021, 8.393], [5.622, 7.536, 6.539], [9.513, 10.456, 4.754], [7.716, 4.554, 2.309], [10.414, 5.598, 7.026], [0.518, 7.491, 5.332], [6.494, 4.72, 4.742], [2.955, 6.36, 5.989], [10.21, 5.348, 1.079], [6.973, 0.898, 5.828], [10.489, 0.946, 10.08], [3.163, 7.674, 0.849], [3.595, 10.541, 2.013]], "Sr": [[0.937, 7.676, 7.854], [4.772, 3.538, 3.031], [0.375, 7.586, 1.327], [10.769, 3.147, 7.187], [7.854, 9.402, 6.194], [8.424, 1.742, 3.939], [6.444, 5.839, 0.588], [3.106, 5.751, 9.95], [0.905, 10.409, 5.808]]}}, "structure_relaxed_by_dft": {"cubic_cell_side_angstrom": 10.816, "positions_angstrom": {"Al": [[7.77, 8.357, 1.995], [2.007, 0.456, 2.694], [10.054, 10.026, 3.176], [7.975, 8.271, 9.658], [9.124, 5.83, 8.12], [4.165, 1.176, 10.304], [6.906, 0.345, 9.597], [3.375, 6.653, 2.275], [2.209, 2.916, 1.0], [7.26, 4.28, 6.22], [5.628, 8.319, 3.517], [3.906, 7.806, 6.517], [2.608, 4.659, 6.101], [4.903, 9.111, 8.948], [7.59, 5.607, 3.718], [2.8, 2.441, 8.281], [10.602, 5.903, 5.286], [5.68, 3.686, 8.755], [2.174, 7.5, 4.621], [10.284, 1.419, 0.958], [9.366, 4.134, 1.949], [3.067, 9.377, 0.691], [5.44, 0.119, 1.825], [1.091, 3.382, 3.661], [6.063, 6.571, 7.88], [8.328, 3.186, 10.004], [5.676, 0.367, 4.774], [2.981, 1.881, 5.386], [7.768, 1.835, 7.072], [9.659, 0.075, 8.769], [1.188, 10.807, 9.763], [0.109, 4.915, 10.381]], "O": [[9.488, 4.405, 9.257], [8.305, 10.009, 9.568], [2.255, 3.821, 2.481], [2.045, 1.665, 6.864], [6.922, 7.139, 3.061], [1.005, 4.449, 5.14], [7.856, 1.748, 9.047], [2.37, 4.098, 7.777], [6.192, 9.295, 2.003], [4.45, 2.445, 8.992], [2.773, 8.832, 5.67], [5.076, 5.329, 8.605], [9.214, 2.83, 0.664], [10.257, 3.211, 3.126], [1.74, 1.675, 4.085], [4.108, 7.548, 3.614], [3.805, 2.219, 0.868], [4.076, 10.046, 10.229], [0.791, 6.395, 9.812], [3.635, 8.091, 8.265], [1.425, 9.687, 0.227], [1.191, 1.485, 1.438], [9.333, 8.566, 2.625], [1.011, 9.939, 3.191], [7.521, 5.624, 7.399], [1.809, 6.691, 3.086], [3.57, 3.505, 5.235], [4.042, 0.626, 5.101], [9.284, 0.804, 7.256], [6.437, 3.137, 7.291], [9.443, 0.431, 2.065], [8.044, 7.674, 0.438], [6.272, 7.825, 9.204], [6.088, 9.495, 4.659], [1.44, 3.767, 10.493], [9.132, 5.766, 4.432], [9.042, 7.525, 8.524], [4.347, 5.41, 1.537], [6.782, 3.913, 10.107], [5.932, 10.408, 8.375], [5.92, 0.748, 0.19], [2.445, 1.174, 9.502], [8.628, 3.16, 6.145], [5.977, 1.13, 3.153], [0.369, 10.01, 8.382], [5.624, 7.523, 6.515], [9.518, 10.478, 4.749], [7.705, 4.546, 2.305], [10.408, 5.59, 7.018], [0.516, 7.491, 5.336], [6.498, 4.713, 4.743], [2.956, 6.353, 5.975], [10.201, 5.345, 1.08], [6.967, 0.9, 5.821], [10.492, 0.944, 10.069], [3.169, 7.674, 0.846], [3.587, 10.539, 2.009]], "Sr": [[0.954, 7.665, 7.849], [4.773, 3.532, 3.027], [0.348, 7.587, 1.32], [10.765, 3.138, 7.193], [7.876, 9.41, 6.184], [8.409, 1.744, 3.932], [6.423, 5.841, 0.592], [3.104, 5.752, 9.947], [0.906, 10.398, 5.804]]}}, "run_times": ["melt and quench on the learned potential PET-MAD-S 1.6 (with VASP's single points, to correct its pressure), 6 runs (98 atoms): 5,606 to 5,903 s each on 4 vCPUs (AMD EPYC).", "r²SCAN+rVV10 relaxation in VASP, 6 runs (98 atoms): 176 to 926 s each on 16 vCPUs (AMD EPYC, Intel Xeon).", "r²SCAN response to a field in VASP, 4 runs (98 atoms): 698 to 1,545 s each on 16 vCPUs (AMD EPYC, Intel Xeon).", "r²SCAN+rVV10 force constants in VASP, 4 runs (98 atoms): 360 to 786 s each on 16 vCPUs (AMD EPYC, Intel Xeon).", "r²SCAN+rVV10 elastic constants in VASP, 6 runs (98 atoms): 503 to 1,112 s each on 16 vCPUs (AMD EPYC, Intel Xeon).", "HSE06 levels in VASP, 4 runs (98 atoms): 132 to 180 s each on 16 vCPUs (AMD EPYC).", "r²SCAN optical spectrum in VASP, 4 runs (98 atoms): 473 to 652 s each on 16 vCPUs (AMD EPYC, Intel Xeon)."]}